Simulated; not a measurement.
{"formula": "CuP2", "space_group": "P2_1/c", "property": "relaxed structure and ground state", "method": {"name": "r²SCAN0", "program": "dft", "in_general": "The crystal is relaxed with density functional theory in a plane-wave PAW code, using r²SCAN0, a hybrid of r²SCAN with a quarter of exact exchange, with spin. DFT starts from a learned potential's guess (PET-MAD or PET-OMat) where that lies near the starting structure, and from the starting structure too where the guess goes far. A few collinear magnetic orders are tried wherever a moment survives, and the relaxation keeps the starting symmetry unless such an order lowers it. All this is at 0 K, for perfectly ordered crystals, without zero-point energy, spin–orbit coupling, a Hubbard U or long-range dispersion forces. Here r²SCAN relaxes each crystal first and searches its magnetic orders. r²SCAN0 then relaxes it again on a coarser k-mesh, and its energy is corrected to the usual mesh by the change that r²SCAN shows between the two. In HSE06, where we tested it, that leaves an error of about 2 meV per atom in an insulator, and up to 20 in a metal. Where both functionals give a crystal no moments and a gap of over 0.15 eV, and r²SCAN shows that the coarser mesh displaces its structure, that is corrected in the same way."}, "structure": {"cell": {"a": 5.783, "b": 4.795, "c": 7.515, "beta": 112.47}, "sites": [["Cu", "4e", 0.1463, 0.0414, 0.4195], ["P", "4e", 0.2497, 0.7207, 0.7003], ["P", "4e", 0.4085, 0.1124, 0.0821]], "relaxed_in": "r²SCAN0", "starting_structure": "a measured one from the Crystallography Open Database", "before_relaxation": {"space_group": "P2_1/c", "cell": {"a": 5.802, "b": 4.807, "c": 7.525, "beta": 112.68}, "sites": [["Cu", "4e", 0.1435, 0.0395, 0.4158], ["P", "4e", 0.2493, 0.7212, 0.6989], ["P", "4e", 0.4066, 0.1147, 0.0805]]}}, "values": {"volume_Å3_per_atom": 16.05, "density_g_per_cm3": 4.33, "formation_energy_eV_per_atom": -0.218, "band_gap_eV": 2.35, "least_direct_gap_eV": 2.36, "magnetic_order": "none"}, "measured": ["Measured at an unlisted temperature: a = 5.802 Å, b = 4.807 Å, c = 7.525 Å and β = 112.68° (Acta Chemica Scandinavica 19, 229, 1965; COD 1541349). The relaxed volume is 0.6% smaller. In the measured cell, the relaxed fractional coordinates put every atom within 0.03 Å of its measured place."], "notes_on_the_results": {"notes": ["Relaxed CuP₂: space group P2_1/c, 12 atoms in the primitive cell, 16.05 Å³ per atom, 4.33 g/cm³", "Neighbours: Cu has 4 P at 2.27 to 2.49 Å and 1 Cu at 2.46 Å [CuP₄, with angles of 96 to 120°]. P1 has 2 P at 2.18 and 2.19 Å and 3 Cu (1 at 2.32, 1 at 2.40 and 1 at 2.49 Å). P2 has 3 P (1 at 2.18 and 2 at 2.19 Å) and 1 Cu at 2.27 Å.", "Formation energy: −0.218 eV per atom, from fcc Cu (space group Fm-3m) and black P (space group Cmce; measured enthalpies start from red P or else from white P, which lies higher).", "Magnetism: no moments.", "r²SCAN had relaxed the crystal to 15.98 Å³ per atom.", "Band gap (r²SCAN0): 2.35 eV, indirect, from a point near k = (0.01, 0, −0.22) to a point near k = (0.07, 0, 0.19). At their nearest, the two edges' k-points lie 0.09 Å⁻¹ apart. The least direct gap is 2.36 eV, at a point near k = (0.01, 0, 0.19). On this structure r²SCAN's gap is 1.02 eV, and its least direct gap is 1.04 eV. Here k is in the reciprocal axes of the conventional cell."]}, "run_times": {"this_calculation": ["r²SCAN single point, 4 runs (12 atoms): from 5 s (30 k-points) to 18 s (240 k-points) on 4 vCPUs, summing to 48 s.", "r²SCAN relaxation (12 atoms, 48 k-points, 6 steps): 10 s on 4 vCPUs (Intel Xeon).", "r²SCAN0 relaxation (12 atoms, 30 k-points, 6 steps): 30 s on 16 vCPUs (AMD EPYC).", "r²SCAN single point with band energies (12 atoms, 48 k-points, bands at 122 k-points): 12 s on 16 vCPUs (Intel Xeon).", "r²SCAN single point with band energies, 3 runs (12 atoms, 48 k-points): from 7 s (bands at 11 k-points) to 11 s (bands at 43 k-points) on 4 vCPUs (AMD EPYC), summing to 29 s.", "r²SCAN0 single point with band energies (12 atoms, 80 k-points, bands at 9 k-points): 28 s on 16 vCPUs (AMD EPYC).", "Together these used 24 vCPU-minutes."]}}